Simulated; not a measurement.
{"formula": "K3TbDy2O6", "space_group": "C2/m", "property": "electric field gradients and quadrupole couplings", "method": {"name": "r²SCAN", "program": "our DFT code", "known_error": "In our tests on 74 crystals, 83 quadrupole couplings of various elements lay typically 10% from the measured ones, and within 25% four times in five, though small ones can be far off."}, "notes": ["The gradients are for atoms at rest. Vzz is the tensor's principal value of largest size. A coupling is the size of eQVzz/h, for the isotope's tabulated quadrupole moment Q (Stone, IAEA, INDC(NDS)-0833, 2021). A site's number counts its element's sites in the structure's order.", "Any hyperfine field from the 4f moments of Tb and Dy is left out.", "The remaining notes are on the crystal's structure and ground state.", "Tb and Dy are calculated as trivalent, with their 4f electrons held in the core, so those moments and levels are left out. Their PAW files are pslibrary's, regenerated with an added f projector that was set by agreement with VASP.", "Tb's filled 4f level can really lie above the anions' bands, and narrow the gap greatly.", "The gap in r²SCAN is usually too narrow, unless a real 4f level lies inside it."], "values": {"sites": {"K1": {"Vzz_1e21_V_per_m2": -4.0, "asymmetry": 0.0, "Vzz_axis": "at 44° to its shortest bond (to O)", "isotope": "39K", "quadrupole_coupling_size_MHz": 5.83, "highest_NQR_line_MHz": 2.91}, "K2": {"Vzz_1e21_V_per_m2": -3.99, "asymmetry": 0.0, "Vzz_axis": "at 45° to its shortest bond (to O)", "isotope": "39K", "quadrupole_coupling_size_MHz": 5.82, "highest_NQR_line_MHz": 2.91}, "Tb": {"Vzz_1e21_V_per_m2": null}, "Dy": {"Vzz_1e21_V_per_m2": null}, "O1": {"Vzz_1e21_V_per_m2": 0.35, "asymmetry": 0.18, "isotope": "17O", "quadrupole_coupling_size_MHz": 0.217, "highest_NQR_line_MHz": 0.065}, "O2": {"Vzz_1e21_V_per_m2": 0.35, "asymmetry": 0.19, "isotope": "17O", "quadrupole_coupling_size_MHz": 0.214, "highest_NQR_line_MHz": 0.064}}}, "structure": {"cell": {"a": 5.994, "b": 10.383, "c": 6.511, "beta": 107.87}, "sites": [["K", "2a", 0, 0, 0], ["K", "4g", 0, 0.3331, 0], ["Tb", "2d", 0, 0.5, 0.5], ["Dy", "4h", 0, 0.1667, 0.5], ["O", "4i", 0.2272, 0, 0.6866], ["O", "8j", 0.2297, 0.3325, 0.6866]], "relaxed_in": "r²SCAN", "starting_structure": "a calculated one from the Alexandria database"}, "ground_state": {"method": "r²SCAN", "program": "our DFT code", "energy_above_hull_meV_per_atom": 0, "magnetic_order_without_4f_moments": "none"}, "notes_on_the_results": {"notes": ["In 10²¹ V/m², Vzz comes out as +17.7 (asymmetry 0.00) at Tb and +17.1 (asymmetry 0.00) at Dy. That isn't given as a value, since the 4f electrons are frozen as a round shell, which leaves out their own gradient."]}, "run_times": {"this_property": ["Our DFT code, r²SCAN single point with electric field gradients (12 atoms, 200 k-points): 13 s on 4 vCPUs (Intel Xeon)."]}}